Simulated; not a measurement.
{"formula": "Ba2CuMo2F14", "space_group": "C2/c", "property": "relaxed structure and formation energy", "method": {"name": "r²SCAN+U (U = 2.7 eV on Mo)", "program": "dft", "known_error": "On oxides and halides with a U in our tests, it missed measured formation enthalpies by 0.03 eV per atom and volumes by 1% on average. Its competing phases and elements may have used any of our builds. Put on one zero, their energies agreed within 0.13 meV per atom in nine of ten, but about one magnetic run in fifty ended in another state."}, "notes": ["The energies of the metals with a U, and of O₂, F₂ and Cl₂, each have a shift that is fitted to measured formation enthalpies.", "In our tests on fluorides of Cr and Co, the method favoured the metal's higher valence by about 0.2 eV per metal atom, which bears on the energy above the hull.", "A label such as F1 counts that element's sites, in the structure's order.", "The formation energy is relative to bcc Ba, fcc Cu, Mo's fitted energy and F₂'s fitted energy.", "Our list of phases has no other structure of this formula, so none was compared.", "The relaxed crystal is itself among the listed phases, one from the Materials Project.", "The gap in r²SCAN+U may be too narrow, but a U on Mo or W can also open a gap in a crystal that is really a metal.", "r²SCAN+U can choose the wrong magnetic order, or give one to a crystal that really has none."], "caution": "Some of these results are doubtful; see the notes after them.", "structure": {"cell": {"a": 14.283, "b": 5.253, "c": 15.427, "beta": 93.82}, "sites": [["Ba", "8f", 0.1823, 0.4318, 0.1236], ["Cu", "4a", 0, 0, 0], ["Mo", "8f", 0.1198, 0.4707, 0.374], ["F", "8f", 0.0061, 0.4337, 0.6591], ["F", "8f", 0.0614, 0.0752, 0.1044], ["F", "8f", 0.077, 0.3094, 0.486], ["F", "8f", 0.1365, 0.1732, 0.3062], ["F", "8f", 0.1415, 0.2252, 0.948], ["F", "8f", 0.1808, 0.3451, 0.7783], ["F", "8f", 0.2502, 0.0929, 0.5791]], "relaxed_in": "r²SCAN+U (U = 2.7 eV on Mo)", "before_relaxation": {"source": "a calculated one from the Materials Project", "space_group": "C2/c", "cell": {"a": 14.688, "b": 5.401, "c": 15.688, "beta": 93.15}, "sites": [["Ba", "8f", 0.1774, 0.4258, 0.1282], ["Cu", "4a", 0, 0, 0], ["Mo", "8f", 0.1227, 0.4742, 0.3722], ["F", "8f", 0.0028, 0.4257, 0.6548], ["F", "8f", 0.0618, 0.0738, 0.1023], ["F", "8f", 0.0823, 0.2972, 0.4821], ["F", "8f", 0.1274, 0.2019, 0.2911], ["F", "8f", 0.151, 0.2382, 0.9511], ["F", "8f", 0.1793, 0.3221, 0.7786], ["F", "8f", 0.2491, 0.1169, 0.59]]}}, "values": {"formation_energy_eV_per_atom": -3.08, "energy_above_hull_meV_per_atom": 49, "band_gap_eV": 1.96, "gap_is_direct": true, "least_direct_gap_eV": 1.96, "density_g_per_cm3": 4.58, "volume_Å3_per_atom": 15.2, "magnetic_order": "ferrimagnetic", "kind_of_order_is_decided_in_this_method": false, "net_moment_μB_per_formula_unit": 3.0, "dimensions_of_bonding": 3, "is_polar": false, "nearest_neighbours_Å": {"Cu–F": 1.83, "Mo–F": 1.9, "Ba–F": 2.55}, "neighbours": {"Ba": "11 F at 2.55 to 3.23 Å [1 more F at 3.44 Å]", "Cu": "6 F (2 at 1.83, 2 at 1.98 and 2 at 2.52 Å) [CuF₆ octahedron, uneven bonds, angles 80 to 100°]", "Mo": "6 F at 1.90 to 2.05 Å [MoF₆ octahedron, angles 79 to 103°]", "F1": "1 Mo at 1.90 Å and 1 Ba at 2.71 Å", "F2": "1 Cu at 1.83 Å and 1 Ba at 2.55 Å", "F3": "1 Cu at 1.98 Å, 1 Mo at 2.05 Å (Cu–F–Mo 129°) and 1 Ba at 2.86 Å", "F4 and F7": "1 Mo at 1.90 to 1.98 Å and 2 Ba at 2.78 to 3.23 Å", "F5": "1 Mo at 1.98 Å, 1 Cu at 2.52 Å (Mo–F–Cu 118°) and 2 Ba at 2.93 and 2.94 Å", "F6": "1 Mo at 2.01 Å and 2 Ba at 2.66 and 2.80 Å"}, "shortest_distances_of_other_pairs_Å": {"Cu–Mo": 3.64, "Ba–Mo": 3.72, "Ba–Cu": 3.86}, "lowest_mixture_of_other_formulas": [{"formula": "BaMoF6", "space_group": "P-1", "share_of_atoms": 0.842, "formation_energy_eV_per_atom": -3.37, "structure_is_by_analogy": true}, {"formula": "CuF2", "space_group": "P2_1/c", "share_of_atoms": 0.158, "formation_energy_eV_per_atom": -1.847, "structure_is_from": "the Materials Project"}], "energy_above_that_mixture_meV_per_atom": 49}, "notes_on_the_results": {"notes": ["DFT reaches this structure both by itself and after a learned potential has taken the relaxation's first steps. No distortion of lower symmetry was looked for, except any that an order of spins or orbitals brings, so the crystal may be unstable against one.", "The hull is built from a list of measured and predicted phases of these elements, in the same method. Most of those were relaxed by a learned potential and then loosely by DFT, which in a few left the potential's cell as it was. Where a further search of such a phase's structure and magnetic order ended lower and lowers the hull, that result counts.", "Through its 11 F, Ba shares a face with 1 Mo, edges with 3 Ba, 1 Cu and 3 Mo, and corners with 2 Ba, 2 Cu and 1 Mo. Through its 6 F, Cu shares edges with 2 Ba, and corners with 4 Ba and 4 Mo. Through its 6 F, Mo shares a face with 1 Ba, edges with 3 Ba, and corners with 1 Ba and 2 Cu.", "The magnetic order is undecided, since the lowest states are too close to rank with confidence.", "Occupations of the d shells' natural orbitals, out of 1 for each spin, with U = 2.7 eV on Mo: Mo, majority 0.98, 0.97, 0.31, 0.27, 0.24 and minority 0.28, 0.26, 0.19, 0.14 × 2.", "The electrons with a U may settle in several states, and this is the lowest that a search found in this cell.", "The band gap is direct, at the zone-boundary point k = (1, 0, 0). Both edges of the gap belong to the majority spin. The valence bands are as high at the zone-boundary point k = (0.5, 0.5, 0), to within 0.01 eV. Here k is in the reciprocal axes of the conventional cell."]}, "run_times": {"relaxation_and_ground_state": ["The learned potential PET-MAD, first guess at the structure, which DFT may not use (38 atoms): 19 s on 4 vCPUs (AMD EPYC).", "r²SCAN+U single point, 30 runs: from 9 s (38 atoms, 24 k-points, light settings) to 85 s (38 atoms, 80 k-points, spin-polarised) on 16 vCPUs (AMD EPYC), summing to 14 min.", "r²SCAN+U search for the lowest filling of the orbitals, 3 runs (38 atoms, 5 k-points, spin-polarised, light settings): 38 s to 6.8 min each on 4 vCPUs (AMD EPYC), summing to 13 min.", "r²SCAN+U relaxation, 4 runs (38 atoms, spin-polarised): from 33 s (12 k-points, 9 steps) to 68 s (40 k-points, 11 steps) on 16 vCPUs (AMD EPYC), summing to 3.0 min.", "r²SCAN+U single point with band energies, 2 runs (38 atoms, 80 k-points, spin-polarised): 41 s (bands at 13 k-points) and 60 s (bands at 35 k-points) on 16 vCPUs (AMD EPYC).", "Together these used 5.8 vCPU-hours."]}}